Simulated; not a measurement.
{"formula": "Hf4V2Al3C3", "space_group": "C2/c", "property": "altermagnetism and spin splitting", "method": {"name": "r²SCAN", "program": "The DFT code and BoltzTraP2 26.3.1", "known_error": "Its classing of a given order agreed with a second analysis for all 137 antiferromagnets in our tests, and r²SCAN overstated the largest splitting by 40% in the one metal that we set against photoemission (Yang et al., arXiv:2405.12575)."}, "caution": "The crystal's structure or ground state is in some doubt; see the notes after the results.", "structure": {"cell": {"a": 9.435, "b": 5.454, "c": 14.121, "beta": 102.91}, "sites": [["Hf", "8f", 0.115, 0.0802, 0.0933], ["Hf", "8f", 0.2169, 0.0846, 0.4066], ["V", "8f", 0.0589, 0.4156, 0.9231], ["Al", "4e", 0, 0.871, 0.25], ["Al", "8f", 0.1445, 0.4387, 0.2489], ["C", "4c", 0.25, 0.25, 0], ["C", "8f", 0.0799, 0.26, 0.5001]], "relaxed_in": "r²SCAN", "starting_structure": "a calculated one from the Open Quantum Materials Database"}, "values": {"is_altermagnet": true, "largest_spin_moment_within_a_sphere_μB": 0.11, "wave_type": "d", "mean_splitting_in_the_top_1_eV_of_filled_states_eV": 0.017, "mean_splitting_in_the_bottom_1_eV_of_empty_states_eV": 0.019, "largest_splitting_in_those_filled_states_eV": 0.104, "largest_spin_polarisation_of_a_current_percent": null, "is_clearly_below_other_sorts_of_order": false, "best_other_order_less_best_altermagnet_meV_per_magnetic_atom": 0.3}, "ground_state": {"method": "r²SCAN", "program": "dft", "energy_above_hull_meV_per_atom": 80, "magnetic_order": "antiferromagnetic", "kind_of_order_is_decided_in_this_method": false}, "notes_on_the_results": {"notes": ["In the calculated order, spins are parallel out to 4.18 Å, and opposed in all of the V–V pairs at 4.76 Å and in none at 5.25 Å. The real crystal's pattern can be another.", "It is an altermagnet, of d-wave type. No translation or inversion takes one spin's atoms to the other's, but a twofold rotation does. So the two spins' bands are split, with a sign that changes across two surfaces through Γ. Of the orders that were searched, the best that isn't an altermagnet lies within 4 meV per V of it, which is too close to rank. An order that alternates from cell to cell is no altermagnet. For each of the 5 distinct ways to double the cell, the one that is most like this order was also run, with no atom moved from this order's own relaxed structure. The lowest of those, which alternates across the (001) planes, lies within 4 meV per V of it, which is too close to rank. Its moments died away in that run. The energy that is given for the best other order counts the lowest of the doubled cells too.", "The splittings leave out spin–orbit coupling, and are between each band and the same band of the other spin at its k-point. A mean splitting is over a mesh of 251 k-points that is skewed to keep off the planes where symmetry allows no splitting. The largest splitting found in the top 1 eV of the filled states is 0.10 eV, between −0.02 and +0.08 eV from the Fermi level, at a point near k = (0.42, 0.42, 0.17). Bands are paired in order of energy, which understates a splitting where they cross. By BoltzTraP2, at 300 K and with one relaxation time for both spins, a current is polarised by 1% at most, which is less than the k-mesh resolves. Here k is in the reciprocal axes of the conventional cell.", "The remaining notes are on the crystal's structure and ground state.", "The magnetic order is undecided, since the lowest states are too close to rank with confidence. Only some starts reach its moments, and DFT often gives such a metal moments that the real one lacks, so this one's may not be real."]}, "run_times": {"this_property": ["r²SCAN single point with band energies (24 atoms, 243 k-points, bands at 125 k-points, spin-polarised): 2.5 min on 16 vCPUs (Intel Xeon).", "BoltzTraP2, band interpolation and Boltzmann transport for one spin (24 atoms, 9 bands, 292 irreducible k-points): 3 s on 16 vCPUs (Intel Xeon).", "r²SCAN single point, 11 runs (spin-polarised): from 41 s to 2.5 min (both of those: 48 atoms, 60 k-points) on 16 vCPUs, summing to 18 min.", "Together these used 5.5 vCPU-hours."]}}